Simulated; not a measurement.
{"formula": "Cs8O3Br2", "space_group": "C2/m", "property": "orbital make-up of the electronic states", "method": {"name": "r²SCAN+rVV10, with Löwdin's projections of the states", "program": "our DFT code", "known_error": "In our tests on 61 crystals, our DFT code and VASP agreed within 0.05 eV on a centre and 1 point on a share nine times in ten, but another choice of orbitals often changes a share by 10 to 60% of itself, and typically moves a centre by 0.1 eV, or by 0.3 for an early metal's d and 0.7 for a metal's p."}, "notes": ["Our DFT code projects the states on free atoms' orbitals, made orthogonal by Löwdin's method, and our own script averages over energy, so counts and shares are approximate.", "A shell's centre is the mean energy of the middle 80% of its filled states, over all its element's atoms, and its marks are the means around their 10% and 90% points. Its count includes its share of the bonds, so a formally empty shell has one too.", "What a shell has below the lowest energy that is counted, as in the 2s bands of N, O and F, is left out, so its count can be short.", "Energies are from the valence-band top, and states are counted down to −12 eV, or −17 for Cs 5p. A shell may have gaps between its marks, so its centre is a mean and needn't be a level. Weight in a distant band can pull a mark far out, and the centre too.", "The shares of the highest filled and the lowest empty state are means over any states that are degenerate with them. Those within 0.3 eV can differ, since a flatter band nearby can outweigh that state.", "The empty d shell of Cs isn't projected on, so the other atoms' shares take in part of that weight.", "These states are calculated without spin–orbit coupling, which would split Br 4p and Cs 5p.", "The remaining notes are on the crystal's structure and ground state.", "The gap in r²SCAN+rVV10 is typically 20 to 30% too narrow, by our tests."], "caution": "Some of these results are doubtful; see the notes after them.", "values": {"filled_shells": {"Cs 5p": {"electrons_per_atom": 5.9, "centre_eV": -8.67, "lower_mark_eV": -9.4, "upper_mark_eV": -8.2}, "O 2p": {"electrons_per_atom": 5.4, "centre_eV": -0.28, "lower_mark_eV": -0.8, "upper_mark_eV": -0.1}, "Br 4p": {"electrons_per_atom": 5.8, "centre_eV": -3.24, "lower_mark_eV": -3.3, "upper_mark_eV": -3.2}}, "shares_within_0.3_eV_of_the_valence_band_top_percent": {"O 2p": 88, "the rest": 12}, "shares_within_0.3_eV_of_the_conduction_band_bottom_percent": {"O 2p": 1, "Br 4p": 1, "the rest": 98}, "shares_of_the_highest_filled_state_percent": {"O 2p": 90, "the rest": 9}, "shares_of_the_lowest_empty_state_percent": {"the rest": 100}}, "structure": {"cell": {"a": 16.802, "b": 8.494, "c": 7.585, "beta": 106.71}, "sites": [["Cs", "4i", 0.0965, 0, 0.3973], ["Cs", "4i", 0.3854, 0, 0.5006], ["Cs", "8j", 0.0923, 0.2255, 0.8804], ["O", "2a", 0, 0, 0], ["O", "4h", 0, 0.26, 0.5], ["Br", "4i", 0.268, 0, 0.8285]], "relaxed_in": "r²SCAN+rVV10", "starting_structure": "a calculated one from the Alexandria database"}, "ground_state": {"method": "r²SCAN+rVV10", "program": "our DFT code", "energy_above_hull_meV_per_atom": 59, "magnetic_order": "none"}, "notes_on_the_results": {"notes": ["The highest energy at which Cs 5p holds most of the states is −8.08 eV, and the next band begins 4.70 eV above that.", "The rest of the states lies in shells that aren't named, such as most elements' outer s, or in no orbital, as between the atoms. At the conduction-band bottom it is so large that the named shells are a poor description. Most metals' empty p shells aren't projected on, so their neighbours' counts and shares take in part of that weight."]}, "run_times": {"this_property": ["Our DFT code, r²SCAN+rVV10 single point with density of states (13 atoms, 4×4×4 k-mesh, 8×8×8 k-mesh for the density of states): 84 s on 16 vCPUs (Intel Xeon)."]}}